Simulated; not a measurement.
{"series": "2 H at the O vacancy of amorphous In₃GaZn₂O₈ in a stack of amorphous HfO₂ on amorphous In₃GaZn₂O₈, by its depth at interface 1, amorphous In₃GaZn₂O₈ under amorphous HfO₂", "what_changes": "its depth, and with it the local bonds and strain, which differ from site to site", "about": "These values are gathered from the members' own records, and the series may have further members that aren't given here. A pair of members is compared in the methods that have both. The methods disagree on it if two put it in opposite orders, each by more than any stated margin, and it's otherwise too close to tell if one is within that margin. Signs are counted likewise. A percentage is null where the mean size is within the margin. Agreement between methods doesn't show that they're right.", "quantities": [{"quantity": "the binding energy against the free atoms or radicals, in eV, with the Fermi level at mid-gap in amorphous In₃GaZn₂O₈", "methods_and_checks": ["Plane-wave PAW DFT, with waves that fade out about a cutoff of 510 eV and end at 561, the one k-point (¼, ¼, ¼) and 0.01 eV of Gaussian smearing. The meta-GGA r²SCAN and the screened hybrid HSE06 each relaxed all the atoms, at a fixed lattice. The learned potential PET-MAD proposed the forms. Each defect is in its lowest held charge, and a group such as OH is whole unless a note says otherwise. A layer's band edges are calculated apart, in the same functional on a k-mesh, and lined up by the potential at its inner atoms. They are the bulk material's, and lack a thin layer's confinement, though a monolayer's are those of the lone sheet. A crystal's have r²SCAN's shift from spin–orbit coupling, which nothing else has, and a glass's lie in the tails of its bands. Against 10 measured activation energies of H₂'s reaction with dangling bonds and of the H's loss, with zero-point terms, HSE06 was 0.35 eV off on average (16% of their size). That missed our marks, but beat predicting no change between like cases. The others' mean misses were: HISS 0.36 eV (17%), r²SCAN 0.39 eV (18%). At the Si and Ge of a channel, its barriers counted from H₂ in the gas were on average 0.33 eV too low (21%), and its energies to free an H atom 0.48 eV too high (18%). Some of the measured barriers count from H₂ dissolved in the oxide, which could move that first error by 0.1 eV (6%) either way. Those are all in Si, SiGe, SiC or SiO₂, and no other material's, passivant's or step's energy was checked. r²SCAN's anharmonic X–H stretches were on average 2.6% from 12 measured ones, some of them on free surfaces. That failed our check, as it did no better between like cases than predicting no change. Against 10 measured levels of dangling bonds at Si and SiC under SiO₂, HSE06 was 0.58 eV off on average (28% of the gap). That failed our check, as it did no better between like cases than predicting no change. On Si its +1/0 levels were on average 0.31 eV too low (28%), and its 0/−1 levels 0.13 eV too high (12%). On SiC those of a C adatom over a second-layer C, which may not be the measured centre, were 2.01 eV too high (62%). Against 46 measured levels of main-group defects in bulk crystals, placed in the middle of such stacks' channels, HSE06 gave a value for 43, and was 0.13 eV off on average (7% of the gap). That missed our marks, but beat predicting no change between like cases. Against 24 measured levels of transition metals placed likewise, HSE06 was 0.18 eV off on average (13% of the gap). That passed our check. Against 9 measured levels in insulators, which are less surely assigned, HSE06 gave a value for 7, and was 0.54 eV off on average (8% of the insulator's calculated gap), mostly too low. That missed our marks, but beat predicting no change between like cases. Against 36 measured valence offsets at insulators, HSE06 was 0.73 eV off on average (36% of their size), mostly too low. That missed our marks, but beat predicting no change between like cases. HSE06's isotropic hyperfine couplings were a median of 22% from 9 measured ones. That missed our marks, but beat predicting no change between like cases."], "members": [{"member": "at a depth of 0.5 Å (O257, which was bonded to one Ga, one Hf and one Zn)", "note": "At mid-gap HSE06 has the charge +2 when bare, and +4 with the passivant. In HSE06's charge +4 the passivant has left the vacancy's neighbours, and bonds only to O242 and O85. That charge's energies and levels are those of the open vacancy with the passivant beside it. With the passivant: In r²SCAN charge +4 lies 1.52 eV lower, by its relaxation alone, once the defect has moved to a site nearby, which isn't counted here. With the passivant: In HSE06's charge +4 the stack has rebonded well beyond the defect, and an atom over 5 Å away has moved by over 1 Å. Its energy and levels include that rearrangement.", "HSE06": 6.45, "HISS": 6.65, "r²SCAN": 5.84}, {"member": "at a depth of 2.9 Å (O227, which was bonded to two Ga and two In)", "note": "At mid-gap HSE06 has the charge +2 when bare, and +4 with the passivant. Bare: In HSE06's charge +2 the atoms that have moved or rebonded reach nearly or right across the cell, so that form may need its own periodic images. In HSE06's charge +4 the passivant has left the vacancy's neighbours, and bonds only to O251 and O85. That charge's energies and levels are those of the open vacancy with the passivant beside it. Bare: In HSE06's charge +2 the stack has rebonded well beyond the defect, and an atom over 5 Å away has moved by over 1 Å. Its energy and levels include that rearrangement. With the passivant: In HSE06's charge +4 the stack has rebonded well beyond the defect, and an atom over 5 Å away has moved by over 1 Å. Its energy and levels include that rearrangement.", "HSE06": 6.85, "HISS": 6.95, "r²SCAN": 6.22}, {"member": "at a depth of 6.4 Å (O65, which was bonded to two In, one Ga and one Zn)", "note": "At mid-gap HSE06 has the charge +2 when bare, and +4 with the passivant. In HSE06's charge +4 the passivant has left the vacancy's neighbours, and bonds only to O185 and O260. That charge's energies and levels are those of the open vacancy with the passivant beside it.", "HSE06": 7.3, "HISS": 7.42, "r²SCAN": 6.73}], "agreement": {"margin": 0.05, "all methods": {"on_each_member's_sign": {"agree": 3, "disagree": 0}, "on_each_pair's_order": {"agree": 3, "disagree": 0}}, "HISS against HSE06": {"on_each_member's_sign": {"agree": 3, "disagree": 0}, "on_each_pair's_order": {"agree": 3, "disagree": 0}, "mean_difference": 0.14, "mean_absolute_difference_as_percent_of_the_mean_size": 2.0, "mean_absolute_difference_in_changes_between_members_as_percent_of_their_mean_size": 11.8}, "r²SCAN against HSE06": {"on_each_member's_sign": {"agree": 3, "disagree": 0}, "on_each_pair's_order": {"agree": 3, "disagree": 0}, "mean_difference": -0.603, "mean_absolute_difference_as_percent_of_the_mean_size": 8.8, "mean_absolute_difference_in_changes_between_members_as_percent_of_their_mean_size": 7.1}}}, {"quantity": "the energy that passivation takes up, in eV, with atoms exchanged with their elements and the Fermi level at mid-gap in amorphous In₃GaZn₂O₈", "methods_and_checks": ["Plane-wave PAW DFT, with waves that fade out about a cutoff of 510 eV and end at 561, the one k-point (¼, ¼, ¼) and 0.01 eV of Gaussian smearing. The meta-GGA r²SCAN and the screened hybrid HSE06 each relaxed all the atoms, at a fixed lattice. The learned potential PET-MAD proposed the forms. Each defect is in its lowest held charge, and a group such as OH is whole unless a note says otherwise. A layer's band edges are calculated apart, in the same functional on a k-mesh, and lined up by the potential at its inner atoms. They are the bulk material's, and lack a thin layer's confinement, though a monolayer's are those of the lone sheet. A crystal's have r²SCAN's shift from spin–orbit coupling, which nothing else has, and a glass's lie in the tails of its bands. Against 10 measured activation energies of H₂'s reaction with dangling bonds and of the H's loss, with zero-point terms, HSE06 was 0.35 eV off on average (16% of their size). That missed our marks, but beat predicting no change between like cases. The others' mean misses were: HISS 0.36 eV (17%), r²SCAN 0.39 eV (18%). At the Si and Ge of a channel, its barriers counted from H₂ in the gas were on average 0.33 eV too low (21%), and its energies to free an H atom 0.48 eV too high (18%). Some of the measured barriers count from H₂ dissolved in the oxide, which could move that first error by 0.1 eV (6%) either way. Those are all in Si, SiGe, SiC or SiO₂, and no other material's, passivant's or step's energy was checked. r²SCAN's anharmonic X–H stretches were on average 2.6% from 12 measured ones, some of them on free surfaces. That failed our check, as it did no better between like cases than predicting no change. Against 10 measured levels of dangling bonds at Si and SiC under SiO₂, HSE06 was 0.58 eV off on average (28% of the gap). That failed our check, as it did no better between like cases than predicting no change. On Si its +1/0 levels were on average 0.31 eV too low (28%), and its 0/−1 levels 0.13 eV too high (12%). On SiC those of a C adatom over a second-layer C, which may not be the measured centre, were 2.01 eV too high (62%). Against 46 measured levels of main-group defects in bulk crystals, placed in the middle of such stacks' channels, HSE06 gave a value for 43, and was 0.13 eV off on average (7% of the gap). That missed our marks, but beat predicting no change between like cases. Against 24 measured levels of transition metals placed likewise, HSE06 was 0.18 eV off on average (13% of the gap). That passed our check. Against 9 measured levels in insulators, which are less surely assigned, HSE06 gave a value for 7, and was 0.54 eV off on average (8% of the insulator's calculated gap), mostly too low. That missed our marks, but beat predicting no change between like cases. Against 36 measured valence offsets at insulators, HSE06 was 0.73 eV off on average (36% of their size), mostly too low. That missed our marks, but beat predicting no change between like cases. HSE06's isotropic hyperfine couplings were a median of 22% from 9 measured ones. That missed our marks, but beat predicting no change between like cases."], "members": [{"member": "at a depth of 0.5 Å (O257, which was bonded to one Ga, one Hf and one Zn)", "note": "At mid-gap HSE06 has the charge +2 when bare, and +4 with the passivant. In HSE06's charge +4 the passivant has left the vacancy's neighbours, and bonds only to O242 and O85. That charge's energies and levels are those of the open vacancy with the passivant beside it. With the passivant: In r²SCAN charge +4 lies 1.52 eV lower, by its relaxation alone, once the defect has moved to a site nearby, which isn't counted here. With the passivant: In HSE06's charge +4 the stack has rebonded well beyond the defect, and an atom over 5 Å away has moved by over 1 Å. Its energy and levels include that rearrangement.", "HISS": -2.13, "r²SCAN": -1.17}, {"member": "at a depth of 2.9 Å (O227, which was bonded to two Ga and two In)", "note": "At mid-gap HSE06 has the charge +2 when bare, and +4 with the passivant. Bare: In HSE06's charge +2 the atoms that have moved or rebonded reach nearly or right across the cell, so that form may need its own periodic images. In HSE06's charge +4 the passivant has left the vacancy's neighbours, and bonds only to O251 and O85. That charge's energies and levels are those of the open vacancy with the passivant beside it. Bare: In HSE06's charge +2 the stack has rebonded well beyond the defect, and an atom over 5 Å away has moved by over 1 Å. Its energy and levels include that rearrangement. With the passivant: In HSE06's charge +4 the stack has rebonded well beyond the defect, and an atom over 5 Å away has moved by over 1 Å. Its energy and levels include that rearrangement."}, {"member": "at a depth of 6.4 Å (O65, which was bonded to two In, one Ga and one Zn)", "note": "At mid-gap HSE06 has the charge +2 when bare, and +4 with the passivant. In HSE06's charge +4 the passivant has left the vacancy's neighbours, and bonds only to O185 and O260. That charge's energies and levels are those of the open vacancy with the passivant beside it.", "HSE06": -2.77, "HISS": -2.89, "r²SCAN": -2.06}]}, {"quantity": "the level +4/+2 with the passivant, in eV over the valence edge of amorphous In₃GaZn₂O₈", "methods_and_checks": ["Plane-wave PAW DFT, with waves that fade out about a cutoff of 510 eV and end at 561, the one k-point (¼, ¼, ¼) and 0.01 eV of Gaussian smearing. The meta-GGA r²SCAN and the screened hybrid HSE06 each relaxed all the atoms, at a fixed lattice. The learned potential PET-MAD proposed the forms. Each defect is in its lowest held charge, and a group such as OH is whole unless a note says otherwise. A layer's band edges are calculated apart, in the same functional on a k-mesh, and lined up by the potential at its inner atoms. They are the bulk material's, and lack a thin layer's confinement, though a monolayer's are those of the lone sheet. A crystal's have r²SCAN's shift from spin–orbit coupling, which nothing else has, and a glass's lie in the tails of its bands. Against 10 measured activation energies of H₂'s reaction with dangling bonds and of the H's loss, with zero-point terms, HSE06 was 0.35 eV off on average (16% of their size). That missed our marks, but beat predicting no change between like cases. The others' mean misses were: HISS 0.36 eV (17%), r²SCAN 0.39 eV (18%). At the Si and Ge of a channel, its barriers counted from H₂ in the gas were on average 0.33 eV too low (21%), and its energies to free an H atom 0.48 eV too high (18%). Some of the measured barriers count from H₂ dissolved in the oxide, which could move that first error by 0.1 eV (6%) either way. Those are all in Si, SiGe, SiC or SiO₂, and no other material's, passivant's or step's energy was checked. r²SCAN's anharmonic X–H stretches were on average 2.6% from 12 measured ones, some of them on free surfaces. That failed our check, as it did no better between like cases than predicting no change. Against 10 measured levels of dangling bonds at Si and SiC under SiO₂, HSE06 was 0.58 eV off on average (28% of the gap). That failed our check, as it did no better between like cases than predicting no change. On Si its +1/0 levels were on average 0.31 eV too low (28%), and its 0/−1 levels 0.13 eV too high (12%). On SiC those of a C adatom over a second-layer C, which may not be the measured centre, were 2.01 eV too high (62%). Against 46 measured levels of main-group defects in bulk crystals, placed in the middle of such stacks' channels, HSE06 gave a value for 43, and was 0.13 eV off on average (7% of the gap). That missed our marks, but beat predicting no change between like cases. Against 24 measured levels of transition metals placed likewise, HSE06 was 0.18 eV off on average (13% of the gap). That passed our check. Against 9 measured levels in insulators, which are less surely assigned, HSE06 gave a value for 7, and was 0.54 eV off on average (8% of the insulator's calculated gap), mostly too low. That missed our marks, but beat predicting no change between like cases. Against 36 measured valence offsets at insulators, HSE06 was 0.73 eV off on average (36% of their size), mostly too low. That missed our marks, but beat predicting no change between like cases. HSE06's isotropic hyperfine couplings were a median of 22% from 9 measured ones. That missed our marks, but beat predicting no change between like cases."], "members": [{"member": "at a depth of 0.5 Å (O257, which was bonded to one Ga, one Hf and one Zn)", "note": "In HSE06's charge +4 the passivant has left the vacancy's neighbours, and bonds only to O242 and O85. That charge's energies and levels are those of the open vacancy with the passivant beside it. With the passivant: In r²SCAN charge +4 lies 1.52 eV lower, by its relaxation alone, once the defect has moved to a site nearby, which isn't counted here. With the passivant: In HSE06's charge +4 the stack has rebonded well beyond the defect, and an atom over 5 Å away has moved by over 1 Å. Its energy and levels include that rearrangement.", "HSE06": 1.51, "HISS": 2.02, "TASK": 0.58, "r²SCAN": 0.57}, {"member": "at a depth of 2.9 Å (O227, which was bonded to two Ga and two In)", "note": "In HSE06's charge +4 the passivant has left the vacancy's neighbours, and bonds only to O251 and O85. That charge's energies and levels are those of the open vacancy with the passivant beside it. Bare: In HSE06's charge +2 the stack has rebonded well beyond the defect, and an atom over 5 Å away has moved by over 1 Å. Its energy and levels include that rearrangement. With the passivant: In HSE06's charge +4 the stack has rebonded well beyond the defect, and an atom over 5 Å away has moved by over 1 Å. Its energy and levels include that rearrangement.", "HSE06": 2.04, "HISS": 2.41, "TASK": 1.21, "r²SCAN": 1.15}, {"member": "at a depth of 6.4 Å (O65, which was bonded to two In, one Ga and one Zn)", "note": "In HSE06's charge +4 the passivant has left the vacancy's neighbours, and bonds only to O185 and O260. That charge's energies and levels are those of the open vacancy with the passivant beside it.", "HSE06": 2.54, "HISS": 3.11, "TASK": 1.47, "r²SCAN": 1.57}], "agreement": {"margin": 0.05, "HISS against HSE06": {"on_each_member's_sign": {"agree": 3, "disagree": 0}, "on_each_pair's_order": {"agree": 3, "disagree": 0}, "mean_difference": 0.483, "mean_absolute_difference_as_percent_of_the_mean_size": 23.8, "mean_absolute_difference_in_changes_between_members_as_percent_of_their_mean_size": 19.4}, "TASK against HSE06": {"on_each_member's_sign": {"agree": 3, "disagree": 0}, "on_each_pair's_order": {"agree": 3, "disagree": 0}, "mean_difference": -0.943, "mean_absolute_difference_as_percent_of_the_mean_size": 46.5, "mean_absolute_difference_in_changes_between_members_as_percent_of_their_mean_size": 23.3}, "r²SCAN against HSE06": {"on_each_member's_sign": {"agree": 3, "disagree": 0}, "on_each_pair's_order": {"agree": 3, "disagree": 0}, "mean_difference": -0.933, "mean_absolute_difference_as_percent_of_the_mean_size": 46.0, "mean_absolute_difference_in_changes_between_members_as_percent_of_their_mean_size": 7.8}}}]}